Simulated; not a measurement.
{"material": "amorphous SiO₂/largely crystalline HfO₂ with an oxide layer of 75% Lu and 25% Pm", "family": "dipole layers between amorphous silica and largely crystalline hafnia", "design": {"dopant": "Pm", "codopant": "Lu", "share": 75}, "added_cations_1e14_per_cm2": {"Lu": 5.44, "Pm": 1.81}, "method": "Learned potentials made this structure. NEP89 quenched the two films, and PET-MAD relaxed them, and then, with every mass set to 25 u, melted the middle of the stack at 5000 K, held it at 3200 K for 4.5 ps, cooled it to 1400 K in 9 ps and then to 100 K, and relaxed it. r²SCAN in our DFT code at 500 eV (PAW, Γ point, dipole correction) then relaxed it for up to 12 steps, towards 0.12 eV/Å. Atoms tagged 0 stayed where the potentials put them, and those tagged 2 moved as one body. The undoped stacks' and crystalline oxides' values were calculated beforehand in our DFT code, with the same PAW files. A threshold shift is the vacuum step of a blank, which is the same stack with a layer of HfO₂, less this stack's. The learned potential is poor for open 4f shells, so it melted La in place of Pm, and only the DFT relaxation tells the two apart. There Pm is trivalent, with its 4f electrons held in the core, so their levels are left out of the gap.", "check_against_measurements": "This method missed its check: for six elements, differences between mean shifts were 0.32 V off, where 0.25 was allowed and predicting no change gives 0.44. That supports a large change's direction, and not its size. The other quantities are unchecked. No measured shift was compared for Lu. No measured shift was compared for Pm.", "limits": "There is no silicon channel, gate metal or fixed charge, and the layer was put at the interface by hand. The potentials have no explicit long-range electrostatics. PET-MAD's energies favour large dipoles more than r²SCAN's do, so it probably exaggerates differences between layers. The slab's free faces can set its gap. The melt's height is fixed by an assumed volume for each oxide, which the added thickness mostly repeats.", "note": "This is one small glass. Its step scatters from glass to glass by 0.6 to 1.2 V, depending on the layer, so only the mean of many is a prediction. A state's shares are as our DFT code divides it among the atoms, and another division would give other shares.", "caution": "Some of these results are doubtful; see the notes after them.", "zero_of_the_shifts": "The blank only adds HfO₂ to HfO₂, which should shift nothing, yet its vacuum step lies 0.26 ± 0.05 V from that of the stack with no layer, for an unknown cause. So the zero of these shifts is unsure by about that much, and those from the blank were mostly more negative than the measured ones.", "threshold_shift_of_all_cells_V": {"mean": -0.288, "standard_error": 0.068, "cells": 128, "mean_from_the_stack_with_no_layer": -0.024}, "r2SCAN": {"vacuum_step_hafnia_less_silica_eV": -0.811, "slab_gap_eV": 4.3, "highest_filled_state_shares": {"O": 0.94, "Si": 0.0, "Hf": 0.04, "Lu": 0.02, "Pm": 0.0}, "lowest_empty_state_shares": {"O": 0.39, "Si": 0.0, "Hf": 0.61, "Lu": 0.0, "Pm": 0.0}, "threshold_shift_V": -0.879, "largest_force_left_eV_per_angstrom": 0.058, "dopants": {"Lu": {"effective_coordination_number": 4.58, "oxygen_bond_angstrom": 2.168, "share_of_its_oxygens_on_Si": 0.43, "share_of_its_oxygens_on_Hf": 0.52}, "Pm": {"effective_coordination_number": 4.9, "oxygen_bond_angstrom": 2.351, "share_of_its_oxygens_on_Si": 0.5, "share_of_its_oxygens_on_Hf": 0.4}}, "Si_O_Si_bridges": 41, "oxygens_on_one_Si": 14, "O_O_bonds": 0}, "structure_from_the_learned_potentials": {"cell_angstrom": [10.5, 10.5, 29.0], "elements": "O O O O O O O O O Si O O Si Si O Si Si Si O O O O O O O Si O O O O O Si O O O O O O O O O O Si Si Si O Si O O O Si O O O Si Si O O Si Si Si O Si O Si Si O O Si O Si Si O Hf O O O O O O O Hf Hf O O O Hf Hf O Hf O O O Hf Hf O Hf O O O Hf O O O O O O Hf O O O O Hf O O Hf O Hf Hf O O O O Hf O Hf O O O O O Hf O Hf Hf O Hf Hf O Hf O Hf O O O O O O O O Lu Lu O Pm Lu O O Lu Lu Pm Lu O O O", "tags": "10010001001010111010110111011000110111100011001000000010111011111011000022212112122111212112221111111212121121222111112212211211122222122122212211111111111111111111", "positions_angstrom": [[4.577, 1.791, 9.242], [7.977, 2.748, 6.884], [0.426, 9.484, 7.466], [0.163, 10.43, 11.961], [2.584, 2.646, 5.756], [4.185, 0.449, 6.218], [9.515, 9.741, 5.28], [1.862, 5.986, 9.989], [2.039, 4.202, 7.783], [7.746, 1.691, 8.08], [1.434, 8.51, 10.652], [6.371, 1.012, 7.623], [3.003, 1.264, 9.379], [0.568, 9.525, 5.84], [5.601, 9.037, 16.1], [5.314, 5.166, 9.707], [2.501, 7.311, 10.73], [9.56, 9.828, 8.254], [5.62, 6.209, 10.842], [1.297, 8.131, 5.342], [8.562, 6.293, 10.051], [1.056, 7.392, 14.092], [8.597, 4.931, 5.643], [7.227, 7.741, 11.977], [7.334, 2.116, 9.636], [5.728, 2.354, 10.217], [0.085, 3.268, 6.255], [5.559, 5.388, 16.286], [5.118, 3.796, 10.582], [8.351, 9.051, 7.499], [9.152, 0.88, 8.084], [5.559, 10.349, 6.876], [2.892, 6.958, 12.246], [9.782, 7.783, 11.822], [2.138, 6.81, 7.518], [2.146, 1.997, 10.512], [9.595, 9.576, 9.853], [6.046, 1.783, 11.695], [3.797, 7.835, 9.922], [9.245, 4.48, 8.226], [2.243, 1.184, 7.909], [7.773, 6.522, 7.594], [8.526, 6.796, 11.601], [2.582, 6.894, 13.855], [9.147, 3.828, 6.718], [1.614, 5.299, 5.46], [5.203, 8.289, 14.705], [8.038, 7.598, 5.257], [1.598, 0.23, 5.507], [6.657, 4.666, 8.853], [1.607, 3.85, 6.264], [4.051, 5.562, 8.776], [10.165, 6.702, 6.623], [6.602, 9.758, 5.736], [6.568, 9.219, 12.113], [1.216, 6.734, 6.183], [9.018, 7.624, 15.177], [3.633, 7.941, 14.554], [4.56, 9.219, 9.624], [2.69, 1.112, 6.34], [5.455, 2.209, 13.182], [3.339, 10.253, 9.844], [0.021, 9.043, 11.149], [2.812, 5.414, 14.397], [0.103, 7.489, 15.425], [8.066, 5.465, 8.774], [5.736, 9.501, 10.728], [7.776, 10.233, 12.386], [8.619, 6.443, 6.221], [5.19, 9.317, 8.108], [2.451, 5.576, 8.531], [8.099, 9.102, 5.887], [5.321, 3.869, 21.926], [3.851, 7.37, 23.313], [2.555, 2.123, 23.688], [6.688, 2.064, 20.067], [4.998, 9.119, 23.739], [6.938, 9.08, 19.981], [0.982, 2.964, 15.349], [7.85, 3.871, 21.736], [4.049, 9.07, 19.901], [6.437, 5.619, 22.217], [1.186, 2.123, 22.213], [1.587, 0.388, 17.974], [3.582, 4.209, 17.709], [9.058, 1.702, 16.088], [1.188, 9.121, 22.211], [0.026, 5.834, 18.497], [10.249, 2.119, 23.74], [2.81, 0.42, 19.598], [3.878, 5.522, 19.874], [2.556, 9.124, 23.686], [2.554, 5.626, 23.687], [3.851, 0.37, 23.316], [7.974, 4.016, 19.486], [3.909, 2.254, 19.622], [2.542, 3.857, 19.544], [6.577, 5.611, 20.012], [1.445, 2.097, 20.063], [1.38, 5.6, 20.106], [5.392, 9.022, 18.326], [2.601, 7.371, 21.729], [1.471, 9.173, 20.054], [4.996, 5.619, 23.738], [6.821, 0.3, 18.066], [7.805, 5.622, 23.692], [5.41, 3.838, 13.605], [5.44, 1.904, 18.362], [0.071, 3.872, 21.927], [9.529, 10.432, 18.445], [0.072, 7.372, 21.926], [10.249, 9.121, 23.739], [9.102, 7.371, 23.319], [4.23, 7.352, 18.061], [6.392, 3.758, 18.112], [5.171, 5.534, 18.293], [6.747, 7.281, 17.988], [0.533, 9.117, 18.152], [3.85, 3.869, 23.317], [7.851, 0.371, 21.734], [6.162, 7.011, 14.447], [7.807, 2.123, 23.693], [7.852, 7.37, 21.734], [6.133, 3.662, 15.579], [9.214, 5.574, 20.12], [6.438, 2.122, 22.218], [4.272, 0.23, 18.121], [9.882, 2.394, 12.734], [1.542, 7.278, 18.224], [2.6, 0.372, 21.73], [5.323, 0.372, 21.926], [9.103, 0.37, 23.317], [0.072, 0.371, 21.922], [1.186, 5.623, 22.213], [2.902, 7.342, 19.674], [4.997, 2.12, 23.743], [6.439, 9.121, 22.216], [8.081, 0.539, 19.624], [5.325, 7.37, 21.925], [9.101, 3.87, 23.32], [7.806, 9.124, 23.691], [7.935, 7.187, 19.641], [2.598, 3.872, 21.732], [10.248, 5.622, 23.741], [6.76, 1.868, 14.112], [3.964, 1.655, 13.318], [9.523, 7.722, 18.58], [0.952, 3.975, 18.095], [0.364, 6.052, 16.268], [9.076, 2.352, 19.211], [8.872, 1.139, 11.477], [9.511, 3.158, 14.662], [7.878, 4.434, 15.182], [7.354, 0.246, 15.636], [2.037, 4.578, 16.152], [5.619, 1.918, 16.357], [5.632, 9.311, 13.458], [7.652, 6.38, 16.154], [6.184, 5.704, 12.784], [1.754, 1.735, 12.713], [0.07, 1.908, 17.707], [8.647, 5.132, 17.809], [8.263, 5.518, 12.522], [0.55, 8.83, 16.207]]}, "structure_after_r2SCAN": {"cell_angstrom": [10.5, 10.5, 29.0], "elements": "O O O O O O O O O Si O O Si Si O Si Si Si O O O O O O O Si O O O O O Si O O O O O O O O O O Si Si Si O Si O O O Si O O O Si Si O O Si Si Si O Si O Si Si O O Si O Si Si O Hf O O O O O O O Hf Hf O O O Hf Hf O Hf O O O Hf Hf O Hf O O O Hf O O O O O O Hf O O O O Hf O O Hf O Hf Hf O O O O Hf O Hf O O O O O Hf O Hf Hf O Hf Hf O Hf O Hf O O O O O O O O Lu Lu O Pm Lu O O Lu Lu Pm Lu O O O", "tags": "10010001001010111010110111011000110111100011001000000010111011111011000022212112122111212112221111111212121121222111112212211211122222122122212211111111111111111111", "positions_angstrom": [[4.465, 2.007, 9.123], [7.977, 2.748, 6.884], [0.426, 9.484, 7.466], [0.035, 10.339, 11.993], [2.584, 2.646, 5.756], [4.185, 0.449, 6.218], [9.515, 9.741, 5.28], [1.814, 5.974, 9.957], [2.039, 4.202, 7.783], [7.746, 1.691, 8.08], [1.4, 8.504, 10.662], [6.371, 1.012, 7.623], [2.965, 1.314, 9.387], [0.568, 9.525, 5.84], [5.409, 8.71, 15.974], [5.323, 5.186, 9.702], [2.454, 7.287, 10.716], [9.56, 9.828, 8.254], [5.592, 6.237, 10.833], [1.297, 8.131, 5.342], [8.542, 6.318, 10.026], [0.821, 7.072, 13.925], [8.597, 4.931, 5.643], [7.209, 7.608, 12.068], [7.277, 2.093, 9.632], [5.646, 2.351, 10.157], [0.085, 3.268, 6.255], [5.116, 5.05, 16.097], [5.249, 3.832, 10.656], [8.351, 9.051, 7.499], [9.152, 0.88, 8.084], [5.559, 10.349, 6.876], [2.81, 6.825, 12.205], [9.737, 7.698, 11.804], [2.138, 6.81, 7.518], [2.049, 1.978, 10.5], [9.562, 9.534, 9.845], [5.73, 1.564, 11.548], [3.724, 7.853, 9.897], [9.245, 4.48, 8.226], [2.243, 1.184, 7.909], [7.773, 6.522, 7.594], [8.482, 6.69, 11.615], [2.4, 6.725, 13.788], [9.147, 3.828, 6.718], [1.614, 5.299, 5.46], [4.944, 8.05, 14.557], [8.038, 7.598, 5.257], [1.598, 0.23, 5.507], [6.657, 4.666, 8.853], [1.607, 3.85, 6.264], [4.051, 5.562, 8.776], [10.165, 6.702, 6.623], [6.602, 9.758, 5.736], [6.502, 9.052, 12.127], [1.216, 6.734, 6.183], [8.664, 7.058, 14.803], [3.341, 7.877, 14.486], [4.556, 9.202, 9.622], [2.69, 1.112, 6.34], [5.084, 1.944, 13.025], [3.445, 10.341, 9.859], [-0.036, 8.967, 11.158], [2.686, 5.292, 14.4], [-0.271, 7.019, 15.143], [8.066, 5.465, 8.774], [5.772, 9.348, 10.697], [7.642, 10.12, 12.483], [8.619, 6.443, 6.221], [5.19, 9.317, 8.108], [2.451, 5.576, 8.531], [8.099, 9.102, 5.887], [4.747, 3.421, 21.682], [3.277, 6.922, 23.069], [1.982, 1.675, 23.444], [6.094, 1.658, 19.831], [4.424, 8.671, 23.494], [6.403, 8.664, 19.728], [0.857, 2.776, 14.674], [7.276, 3.423, 21.492], [3.516, 8.654, 19.668], [5.864, 5.171, 21.972], [0.613, 1.674, 21.969], [1.082, -0.106, 17.748], [3.241, 3.605, 17.514], [8.743, 1.483, 15.931], [0.614, 8.673, 21.967], [-0.456, 5.35, 18.213], [9.675, 1.671, 23.496], [2.3, -0.061, 19.361], [3.341, 5.084, 19.602], [1.982, 8.676, 23.441], [1.98, 5.178, 23.443], [3.277, -0.079, 23.072], [7.455, 3.584, 19.252], [3.347, 1.772, 19.468], [2.051, 3.4, 19.308], [6.066, 5.179, 19.78], [0.856, 1.655, 19.783], [0.833, 5.12, 19.85], [4.92, 8.63, 18.101], [2.027, 6.923, 21.484], [0.926, 8.691, 19.817], [4.422, 5.171, 23.494], [6.312, -0.021, 17.823], [7.231, 5.174, 23.448], [5.001, 3.563, 13.444], [4.845, 1.559, 18.117], [-0.503, 3.424, 21.682], [9.006, 9.981, 18.32], [-0.502, 6.924, 21.681], [9.675, 8.673, 23.494], [8.528, 6.923, 23.074], [3.748, 6.951, 17.845], [5.946, 3.347, 17.847], [4.712, 5.142, 18.079], [6.254, 6.827, 17.807], [-0.012, 8.653, 17.911], [3.276, 3.421, 23.072], [7.277, -0.077, 21.49], [5.785, 6.705, 14.274], [7.233, 1.675, 23.449], [7.278, 6.922, 21.49], [5.718, 3.332, 15.412], [8.696, 5.143, 19.844], [5.864, 1.673, 21.974], [3.777, -0.182, 17.886], [9.527, 2.277, 12.611], [1.036, 6.824, 17.972], [2.027, -0.076, 21.486], [4.749, -0.077, 21.682], [8.53, -0.078, 23.073], [-0.502, -0.077, 21.678], [0.612, 5.175, 21.968], [2.38, 6.917, 19.431], [4.424, 1.672, 23.499], [5.865, 8.673, 21.972], [7.499, 0.129, 19.412], [4.751, 6.922, 21.681], [8.527, 3.422, 23.076], [7.233, 8.676, 23.447], [7.447, 6.76, 19.421], [2.024, 3.423, 21.488], [9.674, 5.173, 23.497], [6.379, 1.63, 13.977], [3.636, 1.326, 13.186], [8.983, 7.225, 18.238], [0.548, 3.519, 17.768], [-0.022, 5.555, 15.955], [8.536, 1.912, 19.123], [8.684, 0.95, 11.384], [9.218, 3.015, 14.526], [7.398, 4.192, 14.839], [6.905, 0.084, 15.481], [1.762, 4.186, 15.885], [5.143, 1.553, 16.119], [5.478, 9.128, 13.414], [7.242, 6.048, 15.96], [6.118, 5.349, 12.68], [1.458, 1.626, 12.682], [-0.42, 1.45, 17.739], [8.211, 4.608, 17.518], [8.227, 5.313, 12.38], [0.016, 8.371, 15.986]]}, "notes_on_the_results": {"known_limit": "Where our DFT code holds a lanthanide's 4f shell in the core, it uses pslibrary's PAW files with an added f projector. That projector was set by agreement with VASP, so a repeat in VASP isn't wholly independent. "}, "run_times": ["melt and quench of 2 cells with the learned potential PET-MAD, 64 runs (164 atoms): 2,552 to 5,030 s each on 4 vCPUs (AMD EPYC, Intel Xeon).", "r²SCAN relaxation in our DFT code, 128 runs (164 atoms): 147 to 1,136 s each on 16 vCPUs (AMD EPYC, Intel Xeon).", "HSE06 single point in our DFT code, 4 runs (164 atoms): 464 to 1,301 s each on 16 vCPUs (AMD EPYC, Intel Xeon)."]}